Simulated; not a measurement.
{"material": "amorphous Ga₀.₈Ta₀.₂O₁.₇ on InAs", "family": "amorphous insulators on silicon, germanium and other cubic channels", "design": {"channel": "InAs", "host": "Ga", "guest": "Ta", "share": 0.2, "nitrogen": 0}, "what": "one cell of amorphous Ga₀.₈Ta₀.₂O₁.₇", "formula": "Ga35Ta9O75", "method": "Quenched from the melt with the learned potential PET-MAD, which also gave the vibrations, and relaxed with its cell in r²SCAN (our DFT code). The gap with vibrations is from one snapshot, so its difference from the gap at rest is noisy. A gap is at Γ. It passes over one filled level for every 20 anions, and up to as many empty ones that are spread over fewer than ten atoms. The optical permittivity is from r²SCAN in VASP.", "check_against_measurements": {"summary": "This method failed its check, against internal photoemission from one group on 12 channels and photoemission from seven groups on silicon. Between channels, a change in the insulator's conduction edge over the channel's valence edge was 0.68 eV off (root mean square), where 0.5 was allowed and predicting no change gives 0.70. A change of insulator was 0.69 eV off for electrons, against 0.64, and 0.87 for holes, against 0.92. Without silica, both were about twice as far off as predicting no change. Against internal photoemission, the conduction edges of insulators other than silica lay 0.5 eV too low on silicon, on average, and 0.5 eV too high on germanium. Barriers for holes were 0.7 eV too high on average, and Al₂O₃'s and HfO₂'s on silicon 0.9 to 2.3 eV too high. Nine of the alloy channels weren't compared, SiGe among them. The channel's gap, which the barrier for electrons subtracts, is unchecked, as are the density, the permittivity and the bonds.", "properties": {}}, "caveats": ["By our own rule, a cell is partly crystallised if its cations' strongest Bragg peak is over half a perfect crystal's. Glassy ones have 0.15 to 0.4 of it, and some lie between.", "The hybrid's gaps of these glasses can miss those of real films by about 2 eV either way. Silica's is 9.9 eV against a measured 8.9 (Afanas'ev and Stesmans, 2000)."], "quench_ps": 15.3, "partly_crystallised": false, "density_g_cm3": 5.515, "optical_permittivity_zz": 3.4, "gap_ev": {"r2scan": 3.467, "hse06": 4.619, "dielectric_dependent_pbe0": 5.817, "dielectric_dependent_pbe0_with_vibrations": 5.526}, "cations": {"Ga": {"anions_around": 4.343, "median_bond_angstrom": 1.877}, "Ta": {"anions_around": 5.667, "median_bond_angstrom": 1.954}}, "largest_force_left_ev_angstrom": 0.034, "structure_from_learned_potential": {"lattice_angstrom": [[11.644, 0.0, 0.0], [0.0, 11.644, 0.0], [0.0, 0.0, 11.644]], "sites_fractional": [["Ga", 0.1334, 0.4549, 0.6571], ["O", 0.4577, 0.4887, 0.6715], ["Ga", 0.6445, 0.1964, 0.685], ["O", 0.6782, 0.3531, 0.6427], ["O", 0.6694, 0.8239, 0.7889], ["O", 0.2304, 0.7273, 0.9665], ["O", 0.4812, 0.2132, 0.2407], ["Ga", 0.5406, 0.2814, 0.944], ["O", 0.6407, 0.1971, 0.0337], ["Ga", 0.7642, 0.7161, 0.1142], ["O", 0.3397, 0.7216, 0.7325], ["O", 0.2628, 0.1821, 0.8541], ["O", 0.0644, 0.7272, 0.1317], ["O", 0.5104, 0.8483, 0.5872], ["Ta", 0.532, 0.6401, 0.2808], ["O", 0.6504, 0.9586, 0.3932], ["O", 0.7445, 0.7208, 0.9587], ["O", 0.4281, 0.007, 0.4092], ["O", 0.7513, 0.1581, 0.8076], ["O", 0.5468, 0.5412, 0.4241], ["O", 0.8126, 0.4835, 0.4692], ["O", 0.5406, 0.6193, 0.8164], ["O", 0.3857, 0.0307, 0.697], ["O", 0.4012, 0.0972, 0.0275], ["O", 0.5894, 0.4066, 0.8709], ["Ga", 0.3794, 0.5686, 0.7958], ["Ta", 0.9993, 0.638, 0.2416], ["O", 0.8728, 0.9969, 0.4445], ["Ga", 0.2029, 0.9469, 0.1753], ["Ga", 0.3501, 0.732, 0.068], ["Ta", 0.2562, 0.0283, 0.421], ["O", 0.0416, 0.4895, 0.1991], ["Ga", 0.7706, 0.3376, 0.4948], ["O", 0.1143, 0.3106, 0.5748], ["O", 0.6836, 0.7073, 0.3753], ["O", 0.5185, 0.1963, 0.8085], ["Ga", 0.6832, 0.0799, 0.928], ["Ga", 0.0405, 0.7612, 0.6752], ["O", 0.2396, 0.4716, 0.5318], ["O", 0.8981, 0.246, 0.4368], ["O", 0.2756, 0.0694, 0.2558], ["Ga", 0.6991, 0.5847, 0.4739], ["Ga", 0.2636, 0.8154, 0.835], ["O", 0.1102, 0.8172, 0.8044], ["Ga", 0.6651, 0.1188, 0.4395], ["O", 0.9634, 0.2581, 0.193], ["O", 0.4231, 0.3213, 0.039], ["O", 0.0332, 0.8544, 0.5498], ["Ga", 0.6478, 0.7837, 0.6401], ["O", 0.1583, 0.3097, 0.3275], ["Ga", 0.3469, 0.1771, 0.1504], ["O", 0.3431, 0.657, 0.493], ["O", 0.8474, 0.6159, 0.1965], ["O", 0.9021, 0.7145, 0.7404], ["Ga", 0.4124, 0.5053, 0.5212], ["Ga", 0.5146, 0.3416, 0.3363], ["Ga", 0.0176, 0.1929, 0.5353], ["Ga", 0.8266, 0.8189, 0.8422], ["Ga", 0.1148, 0.4777, 0.8931], ["Ga", 0.4666, 0.0043, 0.567], ["O", 0.0997, 0.6493, 0.3694], ["O", 0.8144, 0.0389, 0.006], ["Ga", 0.8429, 0.9984, 0.6071], ["Ga", 0.1874, 0.6187, 0.487], ["Ga", 0.9188, 0.5686, 0.8002], ["O", 0.643, 0.2867, 0.4122], ["O", 0.0884, 0.0718, 0.449], ["O", 0.7534, 0.1313, 0.5751], ["O", 0.7678, 0.8519, 0.5654], ["O", 0.4717, 0.7804, 0.3214], ["O", 0.2861, 0.166, 0.4896], ["O", 0.0203, 0.6027, 0.9236], ["O", 0.553, 0.9961, 0.9099], ["O", 0.3896, 0.6287, 0.1804], ["O", 0.2564, 0.4308, 0.1599], ["O", 0.3772, 0.5513, 0.9617], ["O", 0.2345, 0.4873, 0.7873], ["O", 0.7308, 0.1376, 0.2801], ["O", 0.862, 0.956, 0.7641], ["Ga", 0.5195, 0.9265, 0.3096], ["O", 0.5552, 0.9862, 0.1678], ["Ta", 0.3916, 0.4694, 0.1005], ["Ta", 0.1014, 0.3376, 0.1818], ["Ta", 0.92, 0.9559, 0.0914], ["O", 0.8123, 0.8588, 0.1603], ["O", 0.9631, 0.1102, 0.6554], ["Ta", 0.6303, 0.4901, 0.743], ["Ta", 0.3898, 0.0849, 0.8444], ["O", 0.0128, 0.4453, 0.7627], ["O", 0.3939, 0.3725, 0.4314], ["O", 0.1567, 0.9017, 0.3253], ["O", 0.9351, 0.8397, 0.9632], ["O", 0.916, 0.7912, 0.3477], ["O", 0.1021, 0.3621, 0.9932], ["O", 0.4842, 0.7869, 0.998], ["O", 0.1963, 0.2101, 0.1047], ["O", 0.6205, 0.6676, 0.1559], ["Ga", 0.0694, 0.7524, 0.9681], ["Ga", 0.1412, 0.2092, 0.9501], ["O", 0.5121, 0.4595, 0.2226], ["O", 0.6569, 0.6257, 0.6205], ["Ta", 0.0095, 0.9146, 0.4046], ["O", 0.7739, 0.5199, 0.8006], ["Ga", 0.5966, 0.737, 0.9025], ["O", 0.0894, 0.9477, 0.0724], ["Ga", 0.2401, 0.3176, 0.463], ["Ga", 0.8884, 0.1636, 0.2941], ["Ga", 0.7659, 0.8449, 0.403], ["Ga", 0.9121, 0.1054, 0.8073], ["O", 0.5492, 0.1345, 0.5627], ["O", 0.1033, 0.6243, 0.6211], ["O", 0.3378, 0.8763, 0.1358], ["O", 0.2782, 0.9062, 0.5338], ["Ga", 0.4599, 0.9447, 0.0383], ["O", 0.3312, 0.9384, 0.8977], ["O", 0.9544, 0.0234, 0.2436], ["Ga", 0.6111, 0.1376, 0.1772], ["Ga", 0.3654, 0.783, 0.5848], ["O", 0.0103, 0.1348, 0.92]]}, "structure_after_r2scan": {"lattice_angstrom": [[11.606, -0.114, -0.172], [-0.114, 11.822, -0.082], [-0.172, -0.082, 11.565]], "sites_fractional": [["Ga", 0.1172, 0.4518, 0.6438], ["O", 0.4356, 0.4943, 0.6724], ["Ga", 0.6773, 0.2063, 0.6766], ["O", 0.6203, 0.3488, 0.6805], ["O", 0.6647, 0.8187, 0.7825], ["O", 0.231, 0.7353, 0.9574], ["O", 0.4899, 0.2236, 0.2542], ["Ga", 0.5421, 0.2945, 0.9692], ["O", 0.6477, 0.2054, 0.0534], ["Ga", 0.7604, 0.724, 0.1153], ["O", 0.325, 0.7221, 0.7236], ["O", 0.2729, 0.1811, 0.8476], ["O", 0.0733, 0.7174, 0.1157], ["O", 0.5121, 0.8312, 0.5862], ["Ta", 0.5273, 0.6467, 0.2846], ["O", 0.6699, 0.9384, 0.3855], ["O", 0.7363, 0.7257, 0.9594], ["O", 0.4449, 0.0116, 0.4281], ["O", 0.761, 0.1618, 0.8086], ["O", 0.5191, 0.5585, 0.429], ["O", 0.832, 0.4869, 0.5116], ["O", 0.5215, 0.6267, 0.8205], ["O", 0.4199, 0.0541, 0.6897], ["O", 0.4012, 0.0936, 0.0325], ["O", 0.5642, 0.4299, 0.9066], ["Ga", 0.3601, 0.574, 0.7908], ["Ta", 0.0056, 0.6165, 0.2113], ["O", 0.8723, 0.0165, 0.4673], ["Ga", 0.2113, 0.9535, 0.185], ["Ga", 0.3457, 0.7425, 0.0675], ["Ta", 0.2668, 0.034, 0.4339], ["O", 0.0277, 0.4697, 0.164], ["Ga", 0.8036, 0.3442, 0.4621], ["O", 0.1149, 0.3031, 0.5758], ["O", 0.6844, 0.676, 0.3813], ["O", 0.5344, 0.1942, 0.8471], ["Ga", 0.6764, 0.0991, 0.9296], ["Ga", 0.0254, 0.7504, 0.6646], ["O", 0.2226, 0.4711, 0.517], ["O", 0.9314, 0.2546, 0.4133], ["O", 0.2871, 0.0737, 0.2675], ["Ga", 0.6877, 0.544, 0.4772], ["Ga", 0.2558, 0.8189, 0.8245], ["O", 0.1003, 0.8051, 0.7965], ["Ga", 0.7265, 0.082, 0.4546], ["O", 0.9655, 0.2435, 0.1641], ["O", 0.4153, 0.3197, 0.0587], ["O", 0.0123, 0.869, 0.5611], ["Ga", 0.6484, 0.7592, 0.6372], ["O", 0.1569, 0.3039, 0.3173], ["Ga", 0.3574, 0.1828, 0.1533], ["O", 0.323, 0.6599, 0.4858], ["O", 0.8485, 0.6231, 0.1908], ["O", 0.8911, 0.7051, 0.7398], ["Ga", 0.3952, 0.51, 0.519], ["Ga", 0.5154, 0.3643, 0.3346], ["Ga", 0.0144, 0.1851, 0.5398], ["Ga", 0.8198, 0.8098, 0.8432], ["Ga", 0.1023, 0.4658, 0.8807], ["Ga", 0.5028, 0.9891, 0.5793], ["O", 0.0815, 0.6364, 0.3533], ["O", 0.8157, 0.0427, 0.9979], ["Ga", 0.8849, 0.9524, 0.6173], ["Ga", 0.1709, 0.6151, 0.4759], ["Ga", 0.9015, 0.5563, 0.7878], ["O", 0.6625, 0.3922, 0.3926], ["O", 0.097, 0.0708, 0.4612], ["O", 0.7623, 0.2198, 0.5433], ["O", 0.7723, 0.8301, 0.5678], ["O", 0.4696, 0.7855, 0.3283], ["O", 0.2947, 0.1733, 0.4965], ["O", 0.0121, 0.5904, 0.9143], ["O", 0.5592, 0.9929, 0.9191], ["O", 0.3832, 0.635, 0.1725], ["O", 0.2476, 0.4369, 0.159], ["O", 0.3512, 0.5432, 0.9532], ["O", 0.2157, 0.4902, 0.7736], ["O", 0.7369, 0.1528, 0.3023], ["O", 0.8641, 0.9459, 0.7727], ["Ga", 0.5236, 0.929, 0.3196], ["O", 0.5569, 0.9969, 0.1819], ["Ta", 0.3805, 0.4766, 0.0949], ["Ta", 0.1061, 0.3259, 0.1668], ["Ta", 0.925, 0.9567, 0.0768], ["O", 0.8224, 0.8639, 0.1519], ["O", 0.9539, 0.1061, 0.6594], ["Ta", 0.6065, 0.4873, 0.7603], ["Ta", 0.4004, 0.0868, 0.8444], ["O", 0.9958, 0.4379, 0.748], ["O", 0.3897, 0.3745, 0.4287], ["O", 0.1543, 0.9068, 0.3321], ["O", 0.9405, 0.8371, 0.9602], ["O", 0.909, 0.8081, 0.3546], ["O", 0.1074, 0.3478, 0.9768], ["O", 0.4797, 0.796, 0.9992], ["O", 0.2038, 0.2049, 0.1012], ["O", 0.6179, 0.6904, 0.1651], ["Ga", 0.0675, 0.7378, 0.9521], ["Ga", 0.1514, 0.1979, 0.9416], ["O", 0.5065, 0.4758, 0.2177], ["O", 0.6477, 0.6039, 0.6241], ["Ta", 0.0033, 0.9328, 0.3913], ["O", 0.7579, 0.5116, 0.8129], ["Ga", 0.5865, 0.7463, 0.8997], ["O", 0.0904, 0.9601, 0.0891], ["Ga", 0.2363, 0.3154, 0.4589], ["Ga", 0.8977, 0.1708, 0.2802], ["Ga", 0.7608, 0.8113, 0.4086], ["Ga", 0.9095, 0.0972, 0.8133], ["O", 0.6396, 0.0655, 0.5936], ["O", 0.0827, 0.6193, 0.6045], ["O", 0.3397, 0.8834, 0.138], ["O", 0.281, 0.9109, 0.5409], ["Ga", 0.4685, 0.9506, 0.0468], ["O", 0.3303, 0.9431, 0.875], ["O", 0.9501, 0.0231, 0.2555], ["Ga", 0.6149, 0.1456, 0.1952], ["Ga", 0.3598, 0.7819, 0.5786], ["O", 0.0229, 0.1125, 0.92]]}, "run_times": ["r²SCAN and HSE06 on the channel's crystal in our DFT code (8 atoms): 52 s on 16 vCPUs (AMD EPYC).", "melt, quench and vibrations of the glass with PET-MAD, 6 runs (119 atoms): 1,304 to 4,100 s each on 4 vCPUs (AMD EPYC, Intel Xeon).", "r²SCAN relaxation of the glass in our DFT code, 6 runs (119 atoms): 457 to 924 s each on 16 vCPUs (AMD EPYC, Intel Xeon).", "levels of the glass in our DFT code, once with HSE06 and twice with dielectric-dependent PBE0, 6 runs (119 atoms): 410 to 1,255 s each on 16 vCPUs (AMD EPYC, Intel Xeon).", "melt and quench of the insulator on the channel with PET-MAD, 10 runs (273 atoms): 651 to 1,798 s each on 16 vCPUs (AMD EPYC, Intel Xeon).", "r²SCAN relaxation of the stack in our DFT code, 10 runs (273 atoms): 315 to 764 s each on 16 vCPUs (AMD EPYC, Intel Xeon)."]}